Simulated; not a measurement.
{"formula": "MnNi4Cu", "space_group": "P2_1/m", "property": "magnetocrystalline anisotropy and orbital moments", "method": {"name": "r²SCAN with spin–orbit coupling, in the projected form, by second variation, summed by tetrahedra", "program": "dft", "known_error": "On 20 ferromagnetic metals in our tests, given their measured structures and orders, it had the measured easy direction for 16 and the anisotropy constant within a factor of two for 10, but another order can reverse its sign. r²SCAN has no unique form for spins that can tilt. On 60 random magnets with small cells, in the DFT code but with smearing, older PAW data and coarser k-meshes, the spin–orbit part in its multicollinear form, which we trust less, differed from the projected form's by a median of 21%, and had the other sign for 6. In the projected form, second variation came within 10% of self-consistent runs for 56 of the 58 of those that had both."}, "notes": ["The anisotropy is for 0 K, and includes the dipolar energy. We haven't tested the orbital moments against measurements.", "An element's sites are numbered as they come in the structure.", "The remaining notes are on the crystal's structure and ground state.", "r²SCAN can give a metal moments that are too large, or that the real one lacks, and can choose the wrong order."], "caution": "Some of these results are doubtful; see the notes after them.", "structure": {"cell": {"a": 4.314, "b": 5.047, "c": 6.14, "beta": 91.19}, "sites": [["Mn", "2e", 0.1702, 0.25, 0.3342], ["Ni", "2a", 0, 0, 0], ["Ni", "2e", 0.4986, 0.25, 0.9959], ["Ni", "4f", 0.3323, 0.0037, 0.6738], ["Cu", "2e", 0.827, 0.25, 0.6651]], "relaxed_in": "r²SCAN", "starting_structure": "a calculated one from the Alexandria database"}, "values": {"anisotropy_constant_MJ_per_m3": 0.046, "anisotropy_energy_meV_per_magnetic_atom": 0.0039, "easy_axis": "[1 0 0.03]", "hard_axis": "[−0.03 0 1]", "direction_is_clear_of_the_k_point_error": false, "spin_magnetisation_T": 1.09, "orbital_moments_μB": {"spins along [1 0 0.03]": {"Mn": 0.014, "Ni1": 0.045, "Ni2": 0.055, "Ni3": 0.041, "Cu": 0.005}, "spins along b": {"Mn": 0.017, "Ni1": 0.044, "Ni2": 0.051, "Ni3": 0.036, "Cu": 0.004}}}, "ground_state": {"method": "r²SCAN", "program": "dft", "energy_above_hull_meV_per_atom": 63, "magnetic_order": "ferromagnetic"}, "notes_on_the_results": {"notes": ["Spin–orbit coupling is added to the collinear state by second variation. In r²SCAN the spin moments within atomic spheres are Mn 3.59, Ni1 0.73, Ni2 0.82, Ni3 0.63, Cu 0.06 μB. The magnetic atoms are taken to be those of Mn, Ni1, Ni2 and Ni3.", "The easiest direction comes out as [1 0 0.03]. Spins along b cost 0.0039 meV per magnetic atom more, and along [−0.03 0 1], the hardest, 0.0227. The barrier between the first two is K = 0.046 MJ/m³, to within about 0.041 from the k-points and how they are summed. K is too near its error, so which direction is easier isn't settled.", "In meV per magnetic atom, the energy along b less that along [1 0 0.03] is made of −0.0038 from spin–orbit coupling in second variation with smearing, +0.0042 from removing the smearing and +0.0034 from the dipolar fields between the atoms (without a sample's shape). Half the change in each element's spin–orbit energy is Mn −0.0127, Ni +0.0054, Cu +0.0036. That splits what two elements cause together equally between them, and would add up to the first part if second order were exact. The shares leave out what removing the smearing adds, so they are at best a rough guide to which element causes the anisotropy.", "Orbital moments are means over a site's atoms, projected on orthogonalised (Löwdin) atomic orbitals, in second variation, and positive where parallel to the atom's spin.", "The anisotropy field 2|K|/M would be 0.106 T and the hardness 0.22, but no field, magnetic hardness or energy product is given as a value, since K's sign isn't settled.", "The elements' parts nearly cancel, so second variation may be far off a self-consistent result.", "The dipolar part is summed over the spin density of the run without spin–orbit coupling. It leaves out each atom's field on itself, taking an atom to be all the points that lie nearest to it. With touching spheres as the atoms, it would be +0.0033 meV per magnetic atom, in place of +0.0034.", "In its projected form, r²SCAN sees the spin density only along the direction that is being tested, so a tilt of the spins away from that direction has no exchange field.", "The finest k-mesh has 2,304 points. The directions' energies are summed on it by tetrahedra, which have no smearing but converge more slowly with the k-mesh. The density, the spin and orbital moments and the elements' shares have a Gaussian smearing of 0.1 eV. The PAW data and the cutoff, of 528 eV, are the defaults of the DFT code."]}, "run_times": {"this_property": ["r²SCAN single point (12 atoms, 288 k-points, spin-polarised): 57 s on 8 vCPUs (Intel Xeon).", "NumPy and SciPy, dipolar sum over the spin density: 7 s on 8 vCPUs (Intel Xeon).", "r²SCAN single point with force-theorem magnetic anisotropy, continued from the converged state (12 atoms, 288 k-points, 2,304-point k-mesh for the non-self-consistent bands, spin-polarised): 11 min on 8 vCPUs (Intel Xeon).", "Together these used 93 vCPU-minutes."]}}